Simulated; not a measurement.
{"formula": "Ra3Sc2S6", "space_group": "I4/mmm", "property": "spin–orbit splittings at the band edges", "method": {"name": "r²SCAN with spin–orbit coupling", "program": "dft", "known_error": "In our tests on 11 semiconductors with no atom heavier than tellurium, r²SCAN's split-off energies were typically 5% under the measured ones (in Carrier and Wei, arXiv:cond-mat/0403409), while its gaps are usually too narrow, and its spin splittings have had only one test against measurement (Sakano et al., arXiv:1205.3005)."}, "notes": ["The bands, and so the gap, were made self-consistent with spin–orbit coupling, with no atom moved.", "The crystal has an inversion, which with time reversal keeps every level twofold, so no band's spins are split.", "Coordinates of k are in the reciprocal axes of the conventional cell.", "The remaining notes are on the crystal's structure and ground state.", "Nearly all the compounds of Ra from which the hull is built are copies of like elements' compounds, so a missing competing phase is likelier than usual.", "The gap in r²SCAN+rVV10 is typically 20 to 30% too narrow, by our tests."], "values": {"r²SCAN_gap_without_the_coupling_eV": 1.4, "r²SCAN_gap_with_the_coupling_eV": 1.41, "valence_top_at": "zone-boundary point k = (0.5, 0.5, 0)", "conduction_bottom_at": "zone-boundary point k = (0.5, 0.5, 0)", "valence_spin_splitting_meV": 0, "valence_spin_splitting_coefficient_α_eV_Å": 0, "conduction_spin_splitting_meV": 0, "conduction_spin_splitting_coefficient_α_eV_Å": 0}, "structure": {"cell": {"a": 4.971, "c": 25.542}, "sites": [["Ra", "2a", 0, 0, 0], ["Ra", "4e", 0, 0, 0.1767], ["Sc", "4e", 0, 0, 0.3968], ["S", "4e", 0, 0, 0.303], ["S", "8g", 0, 0.5, 0.0837]], "relaxed_in": "r²SCAN+rVV10", "starting_structure": "a guess, made by putting other elements into another crystal's structure, with its cell estimated from like compounds, by learned potentials and a fit to DFT's volumes"}, "ground_state": {"method": "r²SCAN+rVV10", "program": "dft", "energy_above_hull_meV_per_atom": 0, "magnetic_order": "none"}, "notes_on_the_results": {"notes": ["Without the coupling, neither edge is a threefold level that lies clear of the other bands, so no split-off energy is given."]}, "run_times": {"this_property": ["r²SCAN single point, 2 runs (11 atoms): 12 s (49 k-points) and 17 s (128 k-points) on 4 vCPUs (Intel Xeon).", "r²SCAN single point with band energies, 3 runs (11 atoms, 49 k-points): from 15 s (bands at 10 k-points) to 28 s (bands at 49 k-points) on 4 vCPUs (Intel Xeon), summing to 62 s.", "r²SCAN+SOC single point with band energies (11 atoms, 49 k-points, with a search for the band edges over many further k-points): 4.3 min on 16 vCPUs (Intel Xeon).", "Together these used 75 vCPU-minutes."]}}